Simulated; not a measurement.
{"formula": "BiVO4", "space_group": "I4_1/a", "property": "an insulator's band gap by Slater's half-occupation idea, a semilocal stand-in for GW", "method": {"name": "the DFT-1/2 method, starting from the crystal as relaxed in r²SCAN", "program": "VASP 6.6.1; Quantum ESPRESSO 7.5 for the free atoms' tabulated potentials", "run_in": "PBEsol-1/2", "in_general": "Ferreira, Marques and Teles's method (2008) adds to PBEsol the change in an atom's potential on losing half an electron, cut off to give the widest gap. It is self-consistent, without spin–orbit coupling. Quantum ESPRESSO's atomic code gives that change in the potential, and VASP the levels. Our own scripts trim the change, add it to the PAW data, choose the shells and radii, and find the band edges.", "caveats": ["Its base functional and its rule for d shells were kept here partly because the alternatives overshot measured gaps further, and this crystal may have been among those compared."]}, "values": {"band_gap_in_PBEsol-1/2_in_eV": 3.2, "excess_of_the_least_direct_gap_over_the_band_gap_in_PBEsol-1/2_in_eV": 0.06}, "structure": {"origin_choice": 2, "cell": {"a": 5.121, "c": 11.624}, "sites": [["Bi", "4a", 0, 0.25, 0.125], ["V", "4b", 0, 0.25, 0.625], ["O", "16f", 0.1391, -0.001, 0.2963]], "relaxed_in": "r²SCAN", "starting_structure": "a calculated one from the Materials Project"}, "notes_on_the_results": {"notes": ["Band gap in PBEsol-1/2, by VASP, on the structure that r²SCAN gave: 3.20 eV, indirect, from a point near k = (0.3, 0.36, 0) to a point near k = (0.1, 0.51, 0). The least direct gap is 3.26 eV, at a point near k = (0.12, 0.46, 0). Here k is in the reciprocal axes of the conventional cell.", "In plain PBEsol, the valence top's projection on the atoms' orbitals is 75% O p and 20% Bi s. Bi 6s came to hold a quarter of it once another shell had been corrected. Half an electron was taken from each of O 2p and Bi 6s.", "The radii were scanned on a coarser k-mesh, where plain PBEsol gives a gap of 2.15 eV. With O 2p's potential cut off at 1.14, 1.33 and 1.56 Å, the gap is 3.08, 3.20 and 3.05 eV, against 2.28 without it, so 1.32 Å was taken, at the peak of a curve through those. With Bi 6s's potential cut off at 1.18, 1.38 and 1.61 Å, the gap is 3.15, 3.20 and 3.15 eV, against 2.88 without it, so 1.38 Å was taken.", "With the correction, the projection is 75% O p and 22% Bi s at the valence top, and 81% V d at the conduction bottom.", "Band gap in r²SCAN itself, by our DFT code in the ground state: 2.42 eV, indirect, from a point near k = (0.32, 0.35, 0) to a point near k = (0.09, 0.5, 0)."]}, "run_times": {"this_calculation": ["VASP, PBEsol-1/2 ground state and band-edge search, with the coarser runs that choose the correction (12 atoms, 75 k-points): 6.9 min on 16 vCPUs (Intel Xeon)."]}}